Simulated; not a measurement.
{"formula": "Ce4Si3S12", "space_group": "R3c", "property": "orbital make-up of the electronic states", "method": {"name": "r²SCAN, with Löwdin's projections of the states", "program": "our DFT code", "known_error": "In our tests on 61 crystals, our DFT code and VASP agreed within 0.05 eV on a centre and 1 point on a share nine times in ten, but another choice of orbitals often changes a share by 10 to 60% of itself, and typically moves a centre by 0.1 eV, or by 0.3 for an early metal's d and 0.7 for a metal's p."}, "notes": ["Our DFT code projects the states on free atoms' orbitals, made orthogonal by Löwdin's method, and our own script averages over energy, so counts and shares are approximate.", "A shell's centre is the mean energy of the middle 80% of its filled states, over all its element's atoms, and its marks are the means around their 10% and 90% points. Its count includes its share of the bonds, so a formally empty shell has one too.", "Energies are from the valence-band top, and states are counted down to −12 eV, or −17 for Ce 5d, Si 3p and S 3p. A shell may have gaps between its marks, so its centre is a mean and needn't be a level. Weight in a distant band can pull a mark far out, and the centre too.", "The shares of the highest filled and the lowest empty state are means over any states that are degenerate with them. Those within 0.3 eV can differ, since a flatter band nearby can outweigh that state.", "The rest of the states lies in shells that aren't named, such as most elements' outer s, or in no orbital, as between the atoms. Most metals' empty p shells aren't projected on, so their neighbours' counts and shares take in part of that weight.", "The d shell of Ce is wide enough to take in part of the neighbours' states, so its weight in the filled states can be too high.", "These states are calculated without spin–orbit coupling, which would split Ce 4f.", "The remaining notes are on the crystal's structure and ground state.", "A real form can lie above another if it is made at high pressure or temperature. DFT can also misrank two forms, as r²SCAN puts rutile above anatase, and hcp Co above bcc.", "r²SCAN leaves the 4f electron of trivalent Ce at the Fermi level, which can make an insulator a metal. A partly filled 4f shell has several states in r²SCAN, and a calculation can end in one that is up to 0.1 eV per atom above the lowest.", "r²SCAN can choose the wrong magnetic order, or give one to a crystal that really has none."], "caution": "The crystal's structure or ground state is in some doubt; see the notes after the results.", "structure": {"cell": {"a": 19.297, "c": 8.015}, "sites": [["Ce", "6a", 0, 0, 0], ["Ce", "18b", 0.0035, 0.2319, 0.2083], ["Si", "18b", 0.1476, 0.4671, 0.3233], ["S", "18b", 0.0014, 0.268, 0.8479], ["S", "18b", 0.083, 0.2013, 0.5072], ["S", "18b", 0.1256, 0.06, 0.75], ["S", "18b", 0.1534, 0.3811, 0.1696]], "relaxed_in": "r²SCAN", "starting_structure": "a measured one from the Crystallography Open Database"}, "values": {"filled_shells": {"Ce 5d": {"electrons_per_atom": 1.6, "centre_eV": null, "lower_mark_eV": null, "upper_mark_eV": -2.0}, "Ce 4f": {"electrons_per_atom": 1.2, "centre_eV": -0.28, "lower_mark_eV": -2.3, "upper_mark_eV": 0.0}, "Si 3p": {"electrons_per_atom": 2.1, "centre_eV": null, "lower_mark_eV": null, "upper_mark_eV": -3.8}, "S 3p": {"electrons_per_atom": 4.6, "centre_eV": -3.21, "lower_mark_eV": -5.8, "upper_mark_eV": -1.6}}, "shares_within_0.3_eV_of_the_valence_band_top_percent": {"Ce 4f": 97, "S 3p": 1, "Ce 5d": 1}, "shares_within_0.3_eV_of_the_conduction_band_bottom_percent": {"Ce 4f": 96, "Ce 5d": 2, "S 3p": 1, "the rest": 1}, "shares_of_the_highest_filled_state_percent": {"Ce 4f": 95, "S 3p": 4}, "shares_of_the_lowest_empty_state_percent": {"Ce 4f": 91, "Ce 5d": 4, "S 3p": 1, "Si 3p": 1, "the rest": 3}, "other_spins_edge_below_the_valence_band_top_eV": 1.08, "other_spins_edge_above_the_conduction_band_bottom_eV": 0.59, "top_and_bottom_have_opposite_spins": false}, "ground_state": {"method": "r²SCAN", "program": "our DFT code", "energy_above_hull_meV_per_atom": 13, "magnetic_order": "ferromagnetic", "kind_of_order_is_decided_in_this_method": false}, "notes_on_the_results": {"notes": ["Part of Ce 5d lies far down, among the s bands, which pull its lower mark down to −12.4 eV, and can pull its centre too, which comes out at −4.33 eV, so neither is given as a value.", "Part of Si 3p lies far down, among the s bands, which pull its lower mark down to −13.3 eV, and can pull its centre too, which comes out at −7.68 eV, so neither is given as a value.", "The remaining notes are on the crystal's structure and ground state.", "The crystal lies 13 meV per atom above another structure of this formula, one built by analogy with a form of Gd₄Si₃S₁₂, in space group P2_1/c.", "The magnetic order is undecided, since the lowest states are too close to rank with confidence.", "Beside the open 4f shell of trivalent Ce, the gap in r²SCAN usually opens at the 4f levels, and one of this size was typically a third of HSE06's in our tests."]}, "run_times": {"this_property": ["Our DFT code, r²SCAN single point with density of states (38 atoms, 4×4×4 k-mesh, 8×8×8 k-mesh for the density of states, spin-polarised): 26 min on 16 vCPUs (AMD EPYC)."]}}